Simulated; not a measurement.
{"formula": "RbLaPdO3", "space_group": "C2/m", "property": "electric field gradients and quadrupole couplings", "method": {"name": "r²SCAN", "program": "dft", "known_error": "In our tests on 74 crystals, 83 quadrupole couplings of various elements lay typically 10% from the measured ones, and within 25% four times in five, though small ones can be far off."}, "notes": ["The gradients are for atoms at rest. Vzz is the tensor's principal value of largest size. A coupling is the size of eQVzz/h, for the isotope's tabulated quadrupole moment Q (Stone, IAEA, INDC(NDS)-0833, 2021). A site's number counts its element's sites in the structure's order."], "caution": "Some of these results are doubtful; see the notes after them.", "values": {"sites": {"Rb": {"Vzz_1e21_V_per_m2": -4.69, "asymmetry": 0.06, "isotope": "87Rb", "quadrupole_coupling_size_MHz": 15.1, "highest_NQR_line_MHz": 7.57}, "La": {"Vzz_1e21_V_per_m2": 5.87, "asymmetry": 0.82, "Vzz_axis": "at 76° to its shortest bond (to O)", "isotope": "139La", "quadrupole_coupling_size_MHz": 29.2, "highest_NQR_line_MHz": 5.82}, "Pd": {"Vzz_1e21_V_per_m2": null}, "O1": {"Vzz_1e21_V_per_m2": 14.2, "asymmetry": 0.27, "isotope": "17O", "quadrupole_coupling_size_MHz": 8.79, "highest_NQR_line_MHz": 2.6}, "O2": {"Vzz_1e21_V_per_m2": 7.67, "asymmetry": 0.08, "isotope": "17O", "quadrupole_coupling_size_MHz": 4.75, "highest_NQR_line_MHz": 1.42}, "O3": {"Vzz_1e21_V_per_m2": 10.4, "asymmetry": 0.13, "isotope": "17O", "quadrupole_coupling_size_MHz": 6.47, "highest_NQR_line_MHz": 1.93}}}, "structure": {"cell": {"a": 13.509, "b": 3.997, "c": 7.804, "beta": 105.18}, "sites": [["Rb", "4i", 0.1398, 0, 0.0625], ["La", "4i", 0.1501, 0, 0.5797], ["Pd", "4i", 0.4921, 0, 0.7149], ["O", "4i", 0.0075, 0, 0.314], ["O", "4i", 0.3333, 0, 0.6296], ["O", "4i", 0.3519, 0, 0.2275]], "relaxed_in": "r²SCAN", "starting_structure": "a calculated one, made by putting other elements into a structure from the Materials Project or the Crystallography Open Database and relaxing it with the learned potential PET-OMat"}, "ground_state": {"method": "r²SCAN", "program": "dft", "energy_above_hull_meV_per_atom": 0, "magnetic_order": "none"}, "notes_on_the_results": {"notes": ["In 10²¹ V/m², Vzz comes out as −7.49 (asymmetry 0.57) at Pd. That isn't given as a value, since it's what is left of large parts that cancel, on which our codes have disagreed.", "Where the asymmetry is near 1, Vzz's sign and axis say little.", "The remaining notes are on the crystal's structure and ground state.", "In our tests on compounds of Rh, Ir, Pd, Pt or Au with oxygen or a halogen, so narrow a gap in r²SCAN was typically 45 to 65% narrower than HSE06's, which may itself be too wide."]}, "run_times": {"this_property": ["r²SCAN single point with electric field gradients (12 atoms, 200 k-points): 40 s on 4 vCPUs (Intel Xeon)."]}}